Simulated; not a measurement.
{"formula": "Rb2AgYCl6", "space_group": "P2_1/c", "property": "relaxed structure and formation energy", "method": {"name": "r²SCAN+rVV10", "program": "dft"}, "notes": ["A learned potential took the relaxation's first steps, and DFT finished it. No distortion of lower symmetry was looked for, except any that an order of spins or orbitals brings, so the crystal may be unstable against one.", "The hull is built from a list of measured and predicted phases of these elements, in the same method. Most of those were relaxed by a learned potential and then loosely by DFT, which in a few left the potential's cell as it was.", "In our tests the cohesive energies of 22 transition metals missed by 0.4 eV per atom on average, and a compound carries its elements' errors in proportion.", "A label such as Cl1 counts that element's sites, in the structure's order.", "The formation energy is relative to bcc Rb, fcc Ag, hcp Y (ferromagnetic in r²SCAN+rVV10, unlike the real metal; the moments lower that metal by about 40 meV per Y atom) and Cl₂ molecules.", "r²SCAN+rVV10 puts Cu's and Ag's filled d levels too high, so such a compound's gap is typically 1 to 2 eV too narrow, and can close."], "caution": "Some of these results are doubtful; see the notes after them.", "values": {"formation_energy_eV_per_atom": -2.185, "energy_above_hull_meV_per_atom": 10, "cohesive_energy_eV_per_atom": 3.89, "band_gap_eV": 4.18, "gap_is_direct": false, "least_direct_gap_eV": 4.47, "density_g_per_cm3": 3.37, "volume_Å3_per_atom": 28.57, "magnetic_order": "none", "dimensions_of_bonding": 3, "is_polar": false, "nearest_neighbours_Å": {"Y–Cl": 2.62, "Ag–Cl": 2.71, "Rb–Cl": 3.27}, "neighbours": {"Rb": "9 Cl (8 at 3.27 to 3.57 and 1 at 4.04 Å) [1 more Cl at 4.26 Å]", "Ag": "6 Cl (2 at 2.71, 2 at 2.72 and 2 at 2.73 Å) [AgCl₆ octahedron]", "Y": "6 Cl (2 at 2.62 and 4 at 2.63 Å) [YCl₆ octahedron]", "Cl1": "1 Y at 2.63 Å, 1 Ag at 2.73 Å and 3 Rb (1 at 3.27, 1 at 3.53 and 1 at 3.55 Å)", "Cl2": "1 Y at 2.63 Å, 1 Ag at 2.72 Å and 3 Rb (1 at 3.30, 1 at 3.55 and 1 at 3.57 Å)", "Cl3": "1 Y at 2.62 Å, 1 Ag at 2.71 Å and 3 Rb (1 at 3.30, 1 at 3.33 and 1 at 4.04 Å)"}, "lowest_mixture_of_other_formulas": [{"formula": "Rb2YCl5", "space_group": "Pnma", "share_of_atoms": 0.8, "formation_energy_eV_per_atom": -2.575, "structure_is_from": "Alexandria"}, {"formula": "AgCl", "space_group": "Fm-3m", "share_of_atoms": 0.2, "formation_energy_eV_per_atom": -0.673, "structure_is_from": "the Materials Project"}], "energy_above_that_mixture_meV_per_atom": 10}, "structure": {"cell": {"a": 7.276, "b": 7.488, "c": 12.702, "beta": 124.36}, "sites": [["Rb", "4e", 0.2329, 0.0561, 0.7494], ["Ag", "2a", 0, 0, 0], ["Y", "2d", 0.5, 0, 0.5], ["Cl", "4e", 0.1719, 0.1989, 0.4649], ["Cl", "4e", 0.2708, 0.7093, 0.4679], ["Cl", "4e", 0.3211, 0.0067, 0.2537]], "relaxed_in": "r²SCAN+rVV10", "before_relaxation": {"source": "a calculated one from the Alexandria database", "space_group": "P2_1/c", "cell": {"a": 7.525, "b": 7.707, "c": 12.904, "beta": 125.41}, "sites": [["Rb", "4e", 0.2368, 0.0524, 0.7495], ["Ag", "2a", 0, 0, 0], ["Y", "2d", 0.5, 0, 0.5], ["Cl", "4e", 0.1814, 0.2004, 0.4635], ["Cl", "4e", 0.2655, 0.7196, 0.4643], ["Cl", "4e", 0.3232, 0.0132, 0.2524]]}}, "notes_on_the_results": {"notes": ["Through its 6 Cl, Ag shares corners with 6 Y. Through its 6 Cl, Y shares corners with 6 Ag. That count leaves out Rb.", "Learned potentials relaxed some other structures of this formula and put them higher, and DFT didn't calculate them, so one may still be lower.", "No moments survive from a start with parallel spins.", "The band gap is indirect, from the zone-boundary point k = (0.5, 0, 0) to the zone-boundary point k = (0.5, 0.5, −0.5). The least direct gap lies at the zone-boundary point k = (0.5, 0.5, −0.5). Here k is in the reciprocal axes of the conventional cell."], "on_the_method": {"known_error": "On compounds with a large volume per atom in our tests, it missed measured formation enthalpies by 0.06 eV per atom and volumes by 1.7% on average. Its competing phases and elements may have used any of our builds. Put on one zero, their energies agreed within 0.13 meV per atom in nine of ten, but about one magnetic run in fifty ended in another state."}}, "run_times": {"relaxation_and_ground_state": ["The learned potential PET-MAD, first guess at the structure, which DFT may not use (20 atoms): 14 s on 4 vCPUs (Intel Xeon).", "r²SCAN+rVV10 single point, 2 runs (20 atoms): 6 s (18 k-points, spin-polarised) and 10 s (72 k-points) on 16 vCPUs (AMD EPYC).", "r²SCAN+rVV10 relaxation (20 atoms, 18 k-points, 5 steps): 32 s on 16 vCPUs (Intel Xeon).", "r²SCAN+rVV10 single point with band energies, 2 runs (20 atoms, 24 k-points): 8 s (bands at 45 k-points) and 10 s (bands at 54 k-points) on 16 vCPUs (AMD EPYC).", "Together these used 19 vCPU-minutes."]}}